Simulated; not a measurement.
{"material": "Al(111) on B-ended MgB₂(10−14) (aluminium diboride structure)", "family": "metal films on borides", "design": {"metal": "Al(111)", "substrate": "MgB2(10-14):B"}, "interface": "Al(111) on B-ended MgB₂(10−14) (aluminium diboride structure)", "metal_structure": "fcc", "model": "A clean film on a clean face, at 0 K. It is strained to a common cell with at least six of its atoms to a layer, and never to a smaller one or a multiple of that, even where the two lattices match, so it usually meets the face at many different sites. The work of adhesion is the work to part them, or twice the metal's surface energy if that is less. The contact angle follows from it by the Young–Dupré equation.", "method": "r²SCAN+rVV10 with PAW at 450 eV, in the DFT code. The learned potential PET-MAD searched for the face's reconstruction and the film's placing, and DFT relaxed the lowest that it found, with the ceramic's lower half held and the film's outer layers rigid. There is no dipole correction. Each material's crystal and surface energy, and an insulator's band edges, were calculated once beforehand, and aren't among this design's timed runs.", "check_against_measurements": {"summary": "The work of adhesion was compared with published wetting, mostly read at second hand (Samsonov 1973, Passerone 2006 and 2007, and others). Nearly all is of liquid drops, whose works were divided by 0.78, the median ratio of the liquids' measured tensions to the calculated surface energies. On 18 pairs, changes were 1.21 J/m² off, against 1.36 for predicting none. All 18 were calculated to wet fully, though 13 were measured at over 90°, perhaps on oxidised faces. Each value is then twice the metal's surface energy, whatever the substrate. With one disputed pair, Cu on TiB₂, the method is no better than predicting no change. The height is unchecked. Those pairs are all on TiB₂, ZrB₂ and HfB₂, so the other borides are unchecked, as are films of Sb, Bi and compounds.", "properties": {"work of adhesion": {"bar": "missed, with an error in a change of 1.21 J/m² where at most 0.45 was allowed, and 55% of signs right where 80% were needed", "least_change_taken_as_resolved": "1.3 J/m²"}}}, "warnings": ["This face's ending names its highest atoms, or an ionic crystal's highest cation, which needn't make up its whole outer plane."], "caution": "Some of these results are doubtful; see the notes after them.", "work_of_adhesion_J_per_m2": 1.56, "work_to_part_J_per_m2": 1.56, "work_to_part_before_sides_relax_J_per_m2": 2.11, "work_to_part_by_PET_MAD_J_per_m2": 1.23, "given_back_as_sides_relax_J_per_m2": {"film": 0.2, "ceramic": 0.36}, "contact_angle_degrees": 59, "metal_surface_energy_J_per_m2": 1.03, "ceramic_surface_energy_mean_of_both_faces_J_per_m2": 2.19, "first_layer_above_highest_ceramic_atom_angstrom": 1.38, "first_layer_to_nearest_ceramic_atom": {"Al–B": {"least_angstrom": 2.15, "mean_angstrom": 3.21, "film_atoms": 16, "film_atoms_near_the_least": 8, "near_means_within_angstrom": 0.35}, "Al–Mg": {"least_angstrom": 2.83, "mean_angstrom": 3.5, "film_atoms": 16, "film_atoms_near_the_least": 9, "near_means_within_angstrom": 0.35}}, "in_the_top_angstrom_of_a_cell_of_the_bare_face": "2 B", "area_angstrom2": 103.0, "film_principal_strains": [-0.0084, -0.0583], "angle_as_laid_between_film_shortest_in_plane_bond_and_face_shortest_repeat_degrees": 31.3, "k_mesh": [3, 2, 1], "crystals": ["MgB₂ is indexed in P6/mmm, with a = 3.067 Å, c = 3.504 Å, as DFT relaxed it. It started from the Crystallography Open Database's entry 1000026, which PET-MAD relaxed first."], "structure_relaxed_by_PET_MAD": {"cell_angstrom": [[4.424, -8.069, 0.0], [9.811, 5.379, 0.0], [0.0, 0.0, 27.92]], "elements": ["B", "B", "B", "B", "B", "B", "Mg", "Mg", "Mg", "B", "B", "B", "B", "B", "B", "Mg", "Mg", "Mg", "B", "B", "B", "B", "B", "B", "Mg", "Mg", "Mg", "B", "B", "B", "B", "B", "B", "Mg", "Mg", "Mg", "B", "B", "B", "B", "B", "B", "Mg", "Mg", "Mg", "B", "B", "B", "B", "B", "B", "Mg", "Mg", "Mg", "B", "B", "B", "B", "B", "B", "Mg", "Mg", "Mg", "B", "B", "B", "B", "B", "B", "Mg", "Mg", "Mg", "B", "B", "B", "B", "B", "B", "Mg", "Mg", "Mg", "B", "B", "B", "B", "B", "B", "Mg", "Mg", "Mg", "Al", "Al", "Al", "Al", "Al", "Al", "Al", "Al", "Al", "Al", "Al", "Al", "Al", "Al", "Al", "Al", "Al", "Al", "Al", "Al", "Al", "Al", "Al", "Al", "Al", "Al", "Al", "Al", "Al", "Al", "Al", "Al", "Al", "Al", "Al", "Al", "Al", "Al", "Al", "Al", "Al", "Al", "Al", "Al", "Al", "Al", "Al", "Al", "Al", "Al", "Al", "Al", "Al", "Al", "Al", "Al", "Al", "Al", "Al", "Al", "Al", "Al", "Al", "Al"], "positions_angstrom": [[1.157, -0.331, 13.97], [2.315, -3.031, 13.838], [3.134, -6.208, 14.055], [0.852, -2.037, 13.961], [3.285, -4.439, 13.8], [4.649, -7.019, 14.027], [8.636, -5.743, 12.804], [5.681, -0.406, 12.786], [7.15, -3.075, 12.763], [1.082, -1.203, 12.49], [2.573, -3.827, 12.365], [3.96, -6.496, 12.546], [5.392, -7.521, 12.404], [2.508, -2.142, 12.205], [3.969, -4.792, 12.205], [7.275, 2.231, 12.02], [8.775, -0.442, 12.144], [10.249, -3.157, 12.056], [2.415, 1.336, 11.684], [3.927, -1.352, 11.646], [5.395, -4.036, 11.624], [3.863, 0.378, 11.444], [5.362, -2.31, 11.419], [6.822, -5.011, 11.429], [8.866, 4.858, 11.237], [10.352, 2.173, 11.22], [11.82, -0.51, 11.214], [5.379, 1.203, 10.957], [6.882, -1.479, 10.965], [8.339, -4.182, 10.945], [9.814, -5.116, 10.696], [6.878, 0.265, 10.723], [8.356, -2.418, 10.723], [1.986, -0.654, 10.32], [3.485, -3.332, 10.266], [4.928, -6.041, 10.334], [6.895, 3.778, 10.194], [8.386, 1.09, 10.241], [9.856, -1.593, 10.242], [8.375, 2.842, 9.92], [9.852, 0.151, 9.93], [11.324, -2.541, 9.924], [3.462, 1.898, 9.575], [4.937, -0.791, 9.575], [6.412, -3.481, 9.575], [9.843, 3.648, 9.298], [11.318, 0.958, 9.298], [12.792, -1.732, 9.298], [0.032, 0.017, 9.02], [1.507, -2.672, 9.02], [2.982, -5.362, 9.02], [6.412, 1.767, 8.743], [7.887, -0.923, 8.743], [9.362, -3.613, 8.743], [5.926, -7.245, 8.366], [2.976, -1.866, 8.366], [4.451, -4.555, 8.366], [2.994, -0.107, 8.075], [4.469, -2.797, 8.075], [5.944, -5.486, 8.075], [12.321, -3.738, 7.988], [9.371, 1.641, 7.988], [10.846, -1.049, 7.988], [4.509, 0.724, 7.597], [5.984, -1.966, 7.597], [7.459, -4.655, 7.597], [4.522, 2.479, 7.342], [5.997, -0.21, 7.342], [7.472, -2.9, 7.342], [0.997, -1.198, 7.135], [2.472, -3.888, 7.135], [3.946, -6.578, 7.135], [10.484, -4.745, 6.784], [7.535, 0.634, 6.784], [9.01, -2.055, 6.784], [7.488, 2.355, 6.537], [8.963, -0.335, 6.537], [10.437, -3.024, 6.537], [7.064, -6.62, 6.256], [4.115, -1.241, 6.256], [5.589, -3.931, 6.256], [8.981, 3.203, 5.812], [10.456, 0.513, 5.812], [11.931, -2.176, 5.812], [12.931, -3.375, 5.639], [9.982, 2.004, 5.639], [11.456, -0.685, 5.639], [5.636, 1.342, 5.5], [7.111, -1.348, 5.5], [8.586, -4.038, 5.5], [6.739, -9.538, 15.488], [4.002, -8.695, 15.408], [9.092, -8.264, 15.505], [6.771, -6.91, 15.101], [8.978, -13.55, 15.567], [6.342, -12.775, 15.42], [11.465, -7.048, 14.922], [9.243, -5.616, 15.557], [11.332, -12.341, 15.465], [8.881, -10.973, 14.988], [13.817, -5.913, 15.269], [11.475, -4.445, 14.475], [13.627, -11.131, 14.831], [11.316, -9.702, 15.302], [15.984, -10.024, 15.371], [13.738, -8.52, 15.177], [7.452, -10.947, 17.676], [5.105, -9.601, 17.741], [9.906, -9.583, 17.755], [7.556, -8.226, 17.785], [5.243, -6.911, 17.739], [7.315, -13.629, 17.778], [12.338, -8.226, 17.596], [10.038, -6.892, 17.772], [7.677, -5.548, 17.806], [9.781, -12.242, 17.802], [14.768, -6.886, 17.752], [12.436, -5.529, 17.634], [10.148, -4.168, 17.697], [12.245, -10.917, 17.678], [12.572, -2.857, 17.78], [14.653, -9.568, 17.709], [8.191, -12.293, 20.117], [5.858, -10.949, 20.117], [10.643, -10.949, 20.117], [8.311, -9.604, 20.117], [5.978, -8.259, 20.117], [3.646, -6.914, 20.117], [13.096, -9.604, 20.117], [10.764, -8.259, 20.117], [8.431, -6.914, 20.117], [6.099, -5.569, 20.117], [15.549, -8.259, 20.117], [13.216, -6.914, 20.117], [10.884, -5.569, 20.117], [8.551, -4.224, 20.117], [13.336, -4.224, 20.117], [11.004, -2.88, 20.117], [6.716, -9.604, 22.42], [4.383, -8.259, 22.42], [9.168, -8.259, 22.42], [6.836, -6.914, 22.42], [8.928, -13.638, 22.42], [6.596, -12.293, 22.42], [11.621, -6.914, 22.42], [9.289, -5.569, 22.42], [11.381, -12.293, 22.42], [9.048, -10.949, 22.42], [14.074, -5.569, 22.42], [11.741, -4.224, 22.42], [13.833, -10.949, 22.42], [11.501, -9.604, 22.42], [16.286, -9.604, 22.42], [13.954, -8.259, 22.42]]}, "structure_relaxed_by_DFT": {"cell_angstrom": [[4.424, -8.069, 0.0], [9.811, 5.379, 0.0], [0.0, 0.0, 27.92]], "elements": ["B", "B", "B", "B", "B", "B", "Mg", "Mg", "Mg", "B", "B", "B", "B", "B", "B", "Mg", "Mg", "Mg", "B", "B", "B", "B", "B", "B", "Mg", "Mg", "Mg", "B", "B", "B", "B", "B", "B", "Mg", "Mg", "Mg", "B", "B", "B", "B", "B", "B", "Mg", "Mg", "Mg", "B", "B", "B", "B", "B", "B", "Mg", "Mg", "Mg", "B", "B", "B", "B", "B", "B", "Mg", "Mg", "Mg", "B", "B", "B", "B", "B", "B", "Mg", "Mg", "Mg", "B", "B", "B", "B", "B", "B", "Mg", "Mg", "Mg", "B", "B", "B", "B", "B", "B", "Mg", "Mg", "Mg", "Al", "Al", "Al", "Al", "Al", "Al", "Al", "Al", "Al", "Al", "Al", "Al", "Al", "Al", "Al", "Al", "Al", "Al", "Al", "Al", "Al", "Al", "Al", "Al", "Al", "Al", "Al", "Al", "Al", "Al", "Al", "Al", "Al", "Al", "Al", "Al", "Al", "Al", "Al", "Al", "Al", "Al", "Al", "Al", "Al", "Al", "Al", "Al", "Al", "Al", "Al", "Al", "Al", "Al", "Al", "Al", "Al", "Al", "Al", "Al", "Al", "Al", "Al", "Al"], "positions_angstrom": [[1.246, -0.264, 13.908], [2.683, -2.864, 13.886], [3.474, -5.972, 13.826], [1.23, -1.966, 13.807], [3.51, -4.28, 13.884], [4.811, -6.965, 13.903], [8.618, -5.763, 12.824], [5.691, -0.392, 12.82], [7.161, -3.075, 12.816], [1.033, -1.165, 12.4], [2.58, -3.848, 12.431], [3.982, -6.611, 12.408], [5.409, -7.546, 12.27], [2.425, -2.179, 12.262], [3.902, -4.884, 12.274], [7.269, 2.245, 12.062], [8.751, -0.451, 12.123], [10.239, -3.154, 12.071], [2.432, 1.332, 11.63], [3.904, -1.354, 11.686], [5.381, -4.059, 11.681], [3.848, 0.361, 11.448], [5.311, -2.342, 11.472], [6.8, -5.024, 11.446], [8.828, 4.833, 11.183], [10.322, 2.148, 11.2], [11.788, -0.529, 11.194], [5.386, 1.201, 10.982], [6.862, -1.489, 10.996], [8.336, -4.176, 10.979], [9.807, -5.12, 10.734], [6.866, 0.26, 10.748], [8.339, -2.425, 10.749], [1.993, -0.664, 10.286], [3.465, -3.351, 10.273], [4.935, -6.038, 10.291], [6.882, 3.772, 10.206], [8.366, 1.082, 10.238], [9.837, -1.601, 10.236], [8.367, 2.835, 9.911], [9.848, 0.15, 9.919], [11.314, -2.543, 9.908], [3.462, 1.898, 9.575], [4.937, -0.791, 9.575], [6.412, -3.481, 9.575], [9.843, 3.648, 9.298], [11.318, 0.958, 9.298], [12.792, -1.732, 9.298], [0.032, 0.017, 9.02], [1.507, -2.672, 9.02], [2.982, -5.362, 9.02], [6.412, 1.767, 8.743], [7.887, -0.923, 8.743], [9.362, -3.613, 8.743], [5.926, -7.245, 8.366], [2.976, -1.866, 8.366], [4.451, -4.555, 8.366], [2.994, -0.107, 8.075], [4.469, -2.797, 8.075], [5.944, -5.486, 8.075], [12.321, -3.738, 7.988], [9.371, 1.641, 7.988], [10.846, -1.049, 7.988], [4.509, 0.724, 7.597], [5.984, -1.966, 7.597], [7.459, -4.655, 7.597], [4.522, 2.479, 7.342], [5.997, -0.21, 7.342], [7.472, -2.9, 7.342], [0.997, -1.198, 7.135], [2.472, -3.888, 7.135], [3.946, -6.578, 7.135], [10.484, -4.745, 6.784], [7.535, 0.634, 6.784], [9.01, -2.055, 6.784], [7.488, 2.355, 6.537], [8.963, -0.335, 6.537], [10.437, -3.024, 6.537], [7.064, -6.62, 6.256], [4.115, -1.241, 6.256], [5.589, -3.931, 6.256], [8.981, 3.203, 5.812], [10.456, 0.513, 5.812], [11.931, -2.176, 5.812], [12.931, -3.375, 5.639], [9.982, 2.004, 5.639], [11.456, -0.685, 5.639], [5.636, 1.342, 5.5], [7.111, -1.348, 5.5], [8.586, -4.038, 5.5], [6.779, -9.468, 15.575], [4.146, -8.382, 15.556], [9.178, -8.155, 15.544], [6.865, -6.821, 15.242], [9.002, -13.522, 15.598], [6.435, -12.382, 15.581], [11.572, -6.899, 14.927], [9.334, -5.498, 15.546], [11.391, -12.24, 15.506], [9.043, -10.856, 15.166], [13.948, -5.621, 15.184], [11.645, -4.225, 14.553], [13.772, -10.948, 14.969], [11.469, -9.563, 15.312], [16.169, -9.661, 15.295], [13.898, -8.269, 15.072], [7.458, -10.962, 17.759], [5.095, -9.624, 17.767], [9.908, -9.598, 17.771], [7.569, -8.239, 17.862], [5.243, -6.936, 17.765], [7.312, -13.65, 17.796], [12.342, -8.216, 17.664], [10.048, -6.886, 17.814], [7.69, -5.564, 17.814], [9.79, -12.264, 17.866], [14.747, -6.885, 17.841], [12.435, -5.525, 17.562], [10.148, -4.17, 17.796], [12.251, -10.907, 17.734], [12.551, -2.861, 17.859], [14.654, -9.57, 17.658], [8.199, -12.327, 20.179], [5.867, -10.982, 20.179], [10.652, -10.982, 20.179], [8.319, -9.637, 20.179], [5.987, -8.292, 20.179], [3.654, -6.947, 20.179], [13.104, -9.637, 20.179], [10.772, -8.292, 20.179], [8.44, -6.947, 20.179], [6.107, -5.602, 20.179], [15.557, -8.292, 20.179], [13.225, -6.947, 20.179], [10.892, -5.602, 20.179], [8.56, -4.258, 20.179], [13.345, -4.258, 20.179], [11.013, -2.913, 20.179], [6.724, -9.637, 22.482], [4.392, -8.292, 22.482], [9.177, -8.292, 22.482], [6.844, -6.947, 22.482], [8.936, -13.672, 22.482], [6.604, -12.327, 22.482], [11.63, -6.947, 22.482], [9.297, -5.602, 22.482], [11.389, -12.327, 22.482], [9.057, -10.982, 22.482], [14.082, -5.602, 22.482], [11.75, -4.258, 22.482], [13.842, -10.982, 22.482], [11.509, -9.637, 22.482], [16.295, -9.637, 22.482], [13.962, -8.292, 22.482]]}, "notes_on_the_results": {"known_limit": "The work to part is the strained film's, while the metal's surface energy is the unstrained one. The contact angle, the cap on the work of adhesion and any interface energy therefore mix the two, and may be biased where the strain changes the film's area by over 5%, as it does in this cell. The size of that bias wasn't calculated. "}, "run_times": ["search of a film's placings with PET-MAD (154 atoms): 250 s on 16 vCPUs (AMD EPYC).", "r²SCAN+rVV10 relaxation of a slab, 5 runs (64 to 154 atoms): 40 to 937 s each on 16 vCPUs (Intel Xeon)."]}